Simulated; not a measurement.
{"formula": "CsInCl3", "space_group": "I4/m", "property": "relaxed structure and ground state", "method": {"name": "revPBE+D3", "program": "dft", "in_general": "The crystal is relaxed with density functional theory in a plane-wave PAW code, using revPBE+D3, with spin. That is revPBE, a GGA functional, with the D3(BJ) correction for dispersion forces. DFT starts from a learned potential's guess (PET-MAD or PET-OMat) where that lies near the starting structure, and from the starting structure too where the guess goes far. A few collinear magnetic orders are tried wherever a moment survives, and the relaxation keeps the starting symmetry unless such an order lowers it. All this is at 0 K, for perfectly ordered crystals, without zero-point energy, spin–orbit coupling or a Hubbard U."}, "structure": {"cell": {"a": 17.195, "c": 11.171}, "sites": [["Cs", "4d", 0, 0.5, 0.25], ["Cs", "16i", 0.1078, 0.2116, 0.2205], ["In", "2a", 0, 0, 0], ["In", "2b", 0, 0, 0.5], ["In", "8h", 0.0938, 0.694, 0], ["In", "8h", 0.2459, 0.4171, 0], ["Cl", "4e", 0, 0, 0.2719], ["Cl", "8h", 0.0501, 0.8363, 0], ["Cl", "8h", 0.0473, 0.3509, 0], ["Cl", "8h", 0.1384, 0.5543, 0], ["Cl", "8h", 0.2359, 0.7408, 0], ["Cl", "8h", 0.3647, 0.5625, 0], ["Cl", "16i", 0.0949, 0.6994, 0.2319]], "relaxed_in": "revPBE+D3", "starting_structure": "a calculated one from the Open Quantum Materials Database", "before_relaxation": {"space_group": "I4/m", "cell": {"a": 17.144, "c": 11.125}, "sites": [["Cs", "4d", 0, 0.5, 0.25], ["Cs", "16i", 0.1081, 0.2121, 0.2206], ["In", "2a", 0, 0, 0], ["In", "2b", 0, 0, 0.5], ["In", "8h", 0.0928, 0.6943, 0], ["In", "8h", 0.244, 0.4163, 0], ["Cl", "4e", 0, 0, 0.2711], ["Cl", "8h", 0.0482, 0.8363, 0], ["Cl", "8h", 0.0486, 0.351, 0], ["Cl", "8h", 0.1374, 0.5544, 0], ["Cl", "8h", 0.2351, 0.7421, 0], ["Cl", "8h", 0.3642, 0.5626, 0], ["Cl", "16i", 0.0942, 0.6995, 0.2325]]}}, "values": {"volume_Å3_per_atom": 33.03, "density_g_per_cm3": 3.56, "formation_energy_eV_per_atom": -1.622, "band_gap_eV": 2.0, "least_direct_gap_eV": 2.11, "magnetic_order": "none"}, "notes_on_the_results": {"notes": ["Relaxed CsInCl₃: space group I4/m, 50 atoms in the primitive cell, 33.03 Å³ per atom, 3.56 g/cm³", "Neighbours: Cs1 has 12 Cl (4 at 3.79, 4 at 3.80 and 4 at 3.88 Å) [CsCl₁₂ cuboctahedron]. Cs2 has 11 Cl at 3.48 to 4.15 Å. In1 has 6 Cl (4 at 2.94 and 2 at 3.04 Å) [InCl₆ octahedron]. In2 and In3 have 6 Cl at 2.52 to 2.59 Å [InCl₆ octahedron]. In4 has 6 Cl at 3.00 to 3.41 Å [1 more Cl at 3.60 Å]. Cl1, Cl2, Cl4 and Cl7 have 2 In (1 at 2.52 to 2.59 and 1 at 2.94 to 3.11 Å) (160 to 180° apart) and 4 Cs at 3.72 to 4.15 Å. Cl3 has 1 In at 2.55 Å and 4 Cs (2 at 3.59 and 2 at 3.88 Å). Cl5 has 2 In at 2.57 and 3.12 Å (166° apart) and 4 Cs (2 at 3.61 and 2 at 3.97 Å). Cl6 has 3 In (1 at 2.56, 1 at 3.23 and 1 at 3.41 Å) and 2 Cs at 3.48 Å.", "Formation energy: −1.622 eV per atom, from bcc Cs (space group Im-3m), fcc In (space group Fm-3m, not its usual form) and Cl₂ molecules.", "Magnetism: no moments survive from a start with parallel spins.", "Band gap (revPBE+D3): 2.00 eV, indirect, from the zone-boundary point k = (0.5, 0.5, 0) to the zone-boundary point k = (0.5, 0, 0.5). The least direct gap is 2.11 eV, at the zone-boundary point k = (0.5, 0, 0.5). Here k is in the reciprocal axes of the conventional cell."]}, "run_times": {"this_calculation": ["The learned potential PET-MAD, first guess at the structure, which DFT may not use (50 atoms): 18 s on 4 vCPUs (AMD EPYC).", "revPBE+D3 single point (50 atoms, 2×2×2 k-mesh, spin-polarised): 16 s on 16 vCPUs (AMD EPYC).", "revPBE+D3 relaxation, 2 runs (50 atoms): 26 s (45 k-points, 2 steps) and 29 s (2×2×2 k-mesh, 9 steps) on 16 vCPUs (AMD EPYC).", "revPBE+D3 single point with band energies, 2 runs (50 atoms, 2×2×2 k-mesh): 40 s (bands at 39 k-points) and 50 s (bands at 34 k-points) on 16 vCPUs (AMD EPYC).", "s-dftd3, D3 dispersion energies at several volumes (50 atoms): 1 s on 4 vCPUs (AMD EPYC).", "Together these used 44 vCPU-minutes."]}}